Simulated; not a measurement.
{"series": "A surface atom desorbs with its end groups (the surface: bare GaSb(110); the earlier steps: 3 × HX on one Ga; what leaves with it: X₃; the atom: Ga)", "what_changes": "the halogen X", "about": "These values are gathered from the members' own records, and the series may have further members that aren't given here. A pair of members is compared in the methods that have both. The methods disagree on it if two put it in opposite orders, each by more than any stated margin, and it's otherwise too close to tell if one is within that margin. Signs are counted likewise. A percentage is null where the mean size is within the margin. Agreement between methods doesn't show that they're right.", "quantities": [{"quantity": "the largest rise on the whole way from the reactants to the products, any desorption included, in eV", "methods_and_checks": ["Plane-wave PAW DFT on slabs in the DFT code, with no zero-point terms. A learned potential proposed the structures, r²SCAN+rVV10 converged them, and any other method is a single point on those. This sort of step hasn't been checked against measurements. Where 17 saddles from the same search were set against experiments, mostly for small molecules on silicon and metals, r²SCAN+rVV10's energy from the gas was off by 0.38 eV on average (70% of their mean size), and too low in 16. RPBE has no dispersion term, so can put a state that dispersion binds, as it does a large adsorbed molecule, far too high. The methods' agreement is therefore also counted without it."], "members": [{"member": "F", "note": "No saddle was found.", "r²SCAN+rVV10": 1.73, "HSE06-D3(BJ)": 1.68, "rev-vdW-DF2": 1.45, "RPBE": 0.86, "ωB97M-V": 1.63}, {"member": "Cl", "note": "No saddle was found.", "r²SCAN+rVV10": 1.43, "HSE06-D3(BJ)": 1.66, "rev-vdW-DF2": 1.25, "RPBE": 0.4, "ωB97M-V": 1.45}, {"member": "Br", "note": "No saddle was found.", "r²SCAN+rVV10": 1.47, "HSE06-D3(BJ)": 1.8, "rev-vdW-DF2": 1.28, "RPBE": 0.34, "ωB97M-V": 1.5}], "agreement": {"margin": 0.03, "all methods but RPBE": {"on_each_member's_sign": {"agree": 3, "disagree": 0}, "on_each_pair's_order": {"agree": 0, "disagree": 1, "too_close_to_tell": 2}}, "all methods": {"on_each_member's_sign": {"agree": 3, "disagree": 0}, "on_each_pair's_order": {"agree": 0, "disagree": 2, "too_close_to_tell": 1}}, "HSE06-D3(BJ) against r²SCAN+rVV10": {"on_each_member's_sign": {"agree": 3, "disagree": 0}, "on_each_pair's_order": {"agree": 1, "disagree": 1, "too_close_to_tell": 1}, "mean_difference": 0.17, "mean_absolute_difference_as_percent_of_the_mean_size": 13.2, "mean_absolute_difference_in_changes_between_members_as_percent_of_their_mean_size": 126.7}, "rev-vdW-DF2 against r²SCAN+rVV10": {"on_each_member's_sign": {"agree": 3, "disagree": 0}, "on_each_pair's_order": {"agree": 2, "disagree": 0, "too_close_to_tell": 1}, "mean_difference": -0.217, "mean_absolute_difference_as_percent_of_the_mean_size": 14.0, "mean_absolute_difference_in_changes_between_members_as_percent_of_their_mean_size": 33.3}, "ωB97M-V against r²SCAN+rVV10": {"on_each_member's_sign": {"agree": 3, "disagree": 0}, "on_each_pair's_order": {"agree": 3, "disagree": 0}, "mean_difference": -0.0167, "mean_absolute_difference_as_percent_of_the_mean_size": 3.2, "mean_absolute_difference_in_changes_between_members_as_percent_of_their_mean_size": 43.3}, "RPBE against r²SCAN+rVV10": {"on_each_member's_sign": {"agree": 3, "disagree": 0}, "on_each_pair's_order": {"agree": 2, "disagree": 1}, "mean_difference": -1.01, "mean_absolute_difference_as_percent_of_the_mean_size": 65.4, "mean_absolute_difference_in_changes_between_members_as_percent_of_their_mean_size": 86.7}}}, {"quantity": "the reaction energy, in eV", "methods_and_checks": ["Plane-wave PAW DFT on slabs in the DFT code, with no zero-point terms. A learned potential proposed the structures, r²SCAN+rVV10 converged them, and any other method is a single point on those. This sort of step hasn't been checked against measurements. Where 17 saddles from the same search were set against experiments, mostly for small molecules on silicon and metals, r²SCAN+rVV10's energy from the gas was off by 0.38 eV on average (70% of their mean size), and too low in 16. RPBE has no dispersion term, so can put a state that dispersion binds, as it does a large adsorbed molecule, far too high. The methods' agreement is therefore also counted without it."], "members": [{"member": "F", "r²SCAN+rVV10": 1.73, "HSE06-D3(BJ)": 1.68, "rev-vdW-DF2": 1.45, "RPBE": 0.86, "ωB97M-V": 1.63}, {"member": "Cl", "r²SCAN+rVV10": 1.43, "HSE06-D3(BJ)": 1.66, "rev-vdW-DF2": 1.25, "RPBE": 0.4, "ωB97M-V": 1.45}, {"member": "Br", "r²SCAN+rVV10": 1.47, "HSE06-D3(BJ)": 1.8, "rev-vdW-DF2": 1.28, "RPBE": 0.34, "ωB97M-V": 1.5}], "agreement": {"margin": 0.03, "all methods but RPBE": {"on_each_member's_sign": {"agree": 3, "disagree": 0}, "on_each_pair's_order": {"agree": 0, "disagree": 1, "too_close_to_tell": 2}}, "all methods": {"on_each_member's_sign": {"agree": 3, "disagree": 0}, "on_each_pair's_order": {"agree": 0, "disagree": 2, "too_close_to_tell": 1}}, "HSE06-D3(BJ) against r²SCAN+rVV10": {"on_each_member's_sign": {"agree": 3, "disagree": 0}, "on_each_pair's_order": {"agree": 1, "disagree": 1, "too_close_to_tell": 1}, "mean_difference": 0.17, "mean_absolute_difference_as_percent_of_the_mean_size": 13.2, "mean_absolute_difference_in_changes_between_members_as_percent_of_their_mean_size": 126.7}, "rev-vdW-DF2 against r²SCAN+rVV10": {"on_each_member's_sign": {"agree": 3, "disagree": 0}, "on_each_pair's_order": {"agree": 2, "disagree": 0, "too_close_to_tell": 1}, "mean_difference": -0.217, "mean_absolute_difference_as_percent_of_the_mean_size": 14.0, "mean_absolute_difference_in_changes_between_members_as_percent_of_their_mean_size": 33.3}, "ωB97M-V against r²SCAN+rVV10": {"on_each_member's_sign": {"agree": 3, "disagree": 0}, "on_each_pair's_order": {"agree": 3, "disagree": 0}, "mean_difference": -0.0167, "mean_absolute_difference_as_percent_of_the_mean_size": 3.2, "mean_absolute_difference_in_changes_between_members_as_percent_of_their_mean_size": 43.3}, "RPBE against r²SCAN+rVV10": {"on_each_member's_sign": {"agree": 3, "disagree": 0}, "on_each_pair's_order": {"agree": 2, "disagree": 1}, "mean_difference": -1.01, "mean_absolute_difference_as_percent_of_the_mean_size": 65.4, "mean_absolute_difference_in_changes_between_members_as_percent_of_their_mean_size": 86.7}}}]}